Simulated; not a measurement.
{"formula": "C6H8AgN3O2", "space_group": "P2_1", "property": "Seebeck coefficient against doping and temperature", "of": {"carriers": "holes"}, "method": {"name": "Boltzmann equation at a constant relaxation time, on HSE06's bands with spin–orbit coupling, as our own script fitted them to its levels and r²SCAN's", "program": "The DFT code and BoltzTraP2 26.3.1", "known_error": "In our only tests with gaps over 1 eV in r²SCAN, on three oxides and TiCoSb, whose gaps reach 2.2 eV, it fell short of all 14 measured coefficients, typically by a third. Our checks add no k-points between the lines that a note describes, so a value can occasionally be off by several times what they show, above all where many bands cross near an edge, as in a supercell."}, "notes": ["Each mass is that of one parabolic band with as many holes and the same conductivity or Seebeck coefficient.", "The values without an axis are for grains of all orientations side by side. In so low a symmetry the axes are the conductivity's principal ones, which are found anew at each doping and temperature.", "While one sign of carrier conducts, the coefficient depends on how the relaxation time changes with energy, and not on its length. The second set of values has scattering in proportion to the density of states, which in doped crystals missed measurements by more, nearly always falling short, and sometimes had the wrong sign.", "Doping only moves the Fermi level in the static crystal's bands, which is crude at 10²¹ per cm³. Phonon drag and polarons are left out, and whether the crystal can be so doped or so heated isn't calculated.", "The remaining notes are on the crystal's structure and ground state.", "r²SCAN+rVV10 puts Cu's and Ag's filled d levels too high, so such a compound's gap is typically 0.6 to 1.1 eV too narrow, and can close."], "caution": "Some of these results are doubtful; see the notes after them.", "structure": {"cell": {"a": 5.697, "b": 7.334, "c": 9.015, "beta": 104.24}, "sites": [["Ag", "2a", -0.009, 0.0005, 0.2884], ["C", "2a", 0.1663, 0.4404, 0.4079], ["C", "2a", 0.4421, 0.3498, 0.6074], ["C", "2a", 0.4075, 0.9657, 0.119], ["C", "2a", 0.4376, 0.906, 0.9613], ["C", "2a", 0.4614, 0.8011, 0.2286], ["C", "2a", 0.5347, 0.3298, 0.4814], ["O", "2a", 0.2519, 0.8697, 0.8593], ["O", "2a", 0.346, 0.395, 0.0518], ["N", "2a", 0.1635, 0.0396, 0.108], ["N", "2a", 0.211, 0.4205, 0.5586], ["N", "2a", 0.3583, 0.387, 0.3577], ["H", "2a", -0.0015, 0.4862, 0.3331], ["H", "2a", 0.0474, 0.9768, 0.0178], ["H", "2a", 0.1661, 0.1741, 0.0793], ["H", "2a", 0.3672, 0.387, 0.2433], ["H", "2a", 0.2967, 0.7196, 0.213], ["H", "2a", 0.2957, 0.7761, 0.5318], ["H", "2a", 0.4032, 0.215, 0.805], ["H", "2a", 0.4606, 0.5737, 0.839]], "relaxed_in": "r²SCAN+rVV10", "starting_structure": "a measured one from the Crystallography Open Database"}, "values": {"net_doping_per_cm3": [1e+18, 1e+19, 1e+20, 1e+21], "seebeck_coefficient_microvolt_per_K": {"300 K": [708, 510, 312, 122], "600 K": [767, 569, 371, 173], "900 K": [796, 598, 399, 200]}, "seebeck_coefficient_with_scattering_by_density_of_states_microvolt_per_K": {"300 K": [670, 472, 274, 81], "600 K": [745, 546, 348, 155], "900 K": [788, 590, 392, 197]}, "seebeck_coefficient_by_axis_microvolt_per_K": {"best conducting": {"300 K": [699, 501, 303, 112], "600 K": [756, 558, 359, 160], "900 K": [787, 588, 390, 190]}, "second": {"300 K": [704, 506, 307, 112], "600 K": [754, 555, 356, 155], "900 K": [780, 582, 383, 182]}, "third": {"300 K": [771, 573, 376, 189], "600 K": [829, 631, 432, 232], "900 K": [840, 641, 442, 240]}}, "conductivity_over_relaxation_time_1e18_per_ohm_m_s": {"300 K": [0.0054, 0.054, 0.53, 4.4], "600 K": [0.0033, 0.033, 0.33, 2.8], "900 K": [0.0024, 0.024, 0.23, 2.1]}, "conductivity_over_relaxation_time_by_axis_1e18_per_ohm_m_s": {"best conducting": {"300 K": [0.0091, 0.09, 0.89, 7.1], "600 K": [0.0051, 0.051, 0.5, 4.3], "900 K": [0.0035, 0.035, 0.34, 3.0]}, "second": {"300 K": [0.0056, 0.056, 0.55, 4.4], "600 K": [0.0032, 0.032, 0.31, 2.6], "900 K": [0.0021, 0.021, 0.21, 1.8]}, "third": {"300 K": [0.0016, 0.016, 0.16, 1.7], "600 K": [0.0016, 0.016, 0.17, 1.7], "900 K": [0.0015, 0.015, 0.15, 1.5]}}, "fermi_level_below_the_valence_band_top_eV": {"300 K": [-0.16, -0.1, -0.04, 0.04], "600 K": [-0.38, -0.26, -0.14, -0.01], "900 K": [-0.61, -0.43, -0.25, -0.06]}, "conductivity_mass_in_electron_masses": {"300 K": [5.2, 5.2, 5.3, 6.4], "600 K": [8.5, 8.5, 8.7, 9.9], "900 K": [12, 12, 12, 13]}, "seebeck_mass_in_electron_masses": {"300 K": [5.3, 5.3, 5.2, 4.6], "600 K": [4.2, 4.2, 4.1, 3.8], "900 K": [3.5, 3.5, 3.4, 3.2]}, "highest_power_factor_over_relaxation_time_1e10_W_per_m_K2_s": {"300 K": 7.7, "600 K": 8.6, "900 K": 8.4}, "doping_at_that_power_factor_per_cm3": {"300 K": 5e+20, "600 K": 8e+20, "900 K": 1e+21}, "seebeck_coefficient_at_that_power_factor_microvolt_per_K": {"300 K": 180, "600 K": 192, "900 K": 200}, "gap_of_these_bands_eV": 5.25}, "ground_state": {"method": "r²SCAN+rVV10", "program": "dft", "energy_above_hull_meV_per_atom": 181, "magnetic_order": "none"}, "notes_on_the_results": {"notes": ["The holes are so heavy that they may hop rather than move in bands, which the calculation assumes.", "The bands are r²SCAN's, corrected by a fit to HSE06's own levels at 36 k-points. Near the edges the fit misses a point that is left out of it by about 6 meV, on average.", "The bands have a gap of 5.25 eV, against a gap of 4.23 eV in r²SCAN with spin–orbit coupling.", "Within 0.3 eV of their top, the valence bands have maxima at Γ (one valley) and at the zone-boundary point k = (0, 0.5, 0) (one valley, 0.01 eV lower). Here k is in the reciprocal axes of the conventional cell. Valleys with a barrier of under 15 meV between them count as one. Where two bands cross, the interpolation can make the crossing look like a valley.", "The sums count the calculated bands' states within 1.2 eV of the band edges, with BoltzTraP2's limit on the Fermi function's argument (fd._FD_XMAX) set to 60. For the second set, our script finds the mean squared velocity at each energy in bins of 0.005 meV, on up to eight randomly shifted k-meshes.", "BoltzTraP2 interpolated the bands from 1,151 k-points that symmetry leaves distinct, and misses further points near the edges by about 1 meV. The crystal's lattice planes lie up to 8.7 Å apart, so each k-point near a band edge was put on a line of 16 across the zone, at right angles to those planes. As a check, the sums were repeated with lines of half as many, and with a Fourier series that is smoother from one line to the next, each time with other random shifts. That changes the given tables of Seebeck coefficients and conductivities by 1% or less, with a coefficient's size taken as at least 86 μV/K and at most 500.", "The highest power factor is sought among the dopings of 10¹⁷ to 10²¹ per cm³ that give the coefficient the carriers' own sign, and leave the Fermi level within 0.5 eV of the gap. At 900 K it is still rising at one of those limits.", "The remaining notes are on the crystal's structure and ground state.", "Its volume ends 5% smaller than in the measured structure from which it began. The calculation leaves out thermal and zero-point expansion."]}, "run_times": {"this_property": ["r²SCAN single point (40 atoms, 30 k-points): 13 s on 4 vCPUs (AMD EPYC).", "r²SCAN single point (40 atoms, 120 k-points): 19 s on 16 vCPUs (AMD EPYC).", "r²SCAN single point with band energies, 3 runs (40 atoms, 30 k-points): from 10 s (bands at 8 k-points) to 27 s (bands at 76 k-points) on 16 vCPUs (AMD EPYC), summing to 48 s.", "r²SCAN+SOC single point with band energies, 4 runs (40 atoms, 30 k-points): from 18 s (bands at 10 k-points) to 97 s (bands at 94 k-points) on 16 vCPUs (AMD EPYC), summing to 3.1 min.", "Gaussian-process model of a hybrid's correction to the bands, 3 runs: 2 s each on 4 vCPUs (AMD EPYC), summing to 6 s.", "HSE06+SOC single point with band energies, 3 runs (40 atoms, 12 k-points, light settings): from 84 s (bands at 9 k-points) to 89 s (bands at 12 k-points) on 32 vCPUs (AMD EPYC), summing to 4.3 min.", "r²SCAN+SOC single point with band energies, 12 runs (40 atoms, 30 k-points): from 1.9 min to 4.8 min (both of those: bands at 88 k-points) on 16 vCPUs (Intel Xeon), summing to 45 min.", "BoltzTraP2, band interpolation and Boltzmann transport, 3 runs (40 atoms, 28 bands): from 37 s to 40 s (both of those: 1,151 irreducible k-points) on 4 vCPUs (AMD EPYC), summing to 1.9 min.", "BoltzTraP2, band interpolation and search for valleys (40 atoms, 28 bands, 108 irreducible k-points): 2 s on 4 vCPUs (AMD EPYC).", "Together these used 16 vCPU-hours."]}}